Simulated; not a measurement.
{"subject": "Diffusion of one Ag adatom on Ta(110) under 3% of biaxial tension", "series": ["Adatoms on Ta(110) under 3% of biaxial tension, in which the adatom changes", "Ag adatoms on Ta(110), under strain, in which the biaxial strain changes"], "substrate": "The cell has Ta₆₄ and one adatom, in 11.75 × 11.75 Å at 109°, and is 22.5 Å high. It was cut from the bcc crystal (a = 3.294 Å in r²SCAN+rVV10), with close-packed rows along x, and its lowest 32 atoms are held. The clean slab was relaxed in each semilocal method, also from one random shake, which found nothing lower by over 0.02 eV. No other reconstruction was tried, whatever the real face does.", "method": {"r²SCAN+rVV10": "Plane-wave PAW in the DFT code, with a cutoff of 450 eV (the middle of a smooth one), 3 × 3 k-points centred on Γ, Gaussian smearing of 0.15 eV extrapolated to zero, and a dipole correction. Sites and saddles were run without spin, unless a test of each found a lower magnetic state. Each site and saddle is converged to 0.03 eV/Å on DFT's own forces, and each saddle's DFT curvature along its path is negative or nearly zero, unless a doubt says otherwise. Forces had an SCF tolerance of 1e-6 eV an atom, which is looser than the default. Each energy had the default, and the program's search for lower electronic states.", "PBEsol": "Converged in the same way at its own lattice constant (-0.4%), with a cutoff of 420 eV. Its points began at r²SCAN+rVV10's, and it had no search of its own for other sites or paths.", "RPBE": "Converged in the same way at its own lattice constant (+1.4%), with a cutoff of 420 eV. Its points began at r²SCAN+rVV10's, and it had no search of its own for other sites or paths.", "search": "The learned potential PET-MAD-S v1.6.0 and then PET-OMAD-S v1.0.0, corrected to this case's 12 r²SCAN+rVV10 points, proposed the structures. From 7 unlike places it found 1 site and traced 2 paths between sites, and 2 exchanges with one surface atom, of which DFT followed the lowest if it came within about 0.6 eV of the hops. Every energy here is DFT's, but which sites a saddle joins, and the stability of each point in other directions, rest on that corrected potential. An exchange that DFT didn't follow can still end far below the adatom's lowest site.", "left_out": "The energies have no zero-point or thermal part, and no spin–orbit coupling. The cell is neutral, and the surface has no defects but those named."}, "known_errors": ["No measurement on a strained, capped, alloyed or partly covered metal was compared. Against 87 measured barriers on flat faces, mostly of metals, r²SCAN+rVV10's median error is 26% (0.08 eV), more often too high than too low, which misses our mark of 20%. Between cases that share an adatom or a substrate and differ by over 0.1 eV, it has the right order in 169 of 186 pairs, with a mean error of 47% of the mean difference. The measurements have errors too, and those of different laboratories sometimes differ severalfold. On the 67 that all three have, the median errors are 25% in r²SCAN+rVV10, 26% in PBEsol and 19% in RPBE.", "Against 26 measured adsorption energies of metal atoms, nearly all on metals, r²SCAN+rVV10's median error is 26% (0.53 eV; always guessing the measured median gives 15%), and it binds too strongly in 21. That misses our mark of 10%.", "A harder search from other starts, begun on another potential, was made for 24 random cases of this sort. It changed none of 31 barriers by over 0.03 eV, and 2 more had a value in only one of the searches. Rearranged structures are only met by chance, and it met one over 0.1 eV below the usual search's lowest in 1 of those cases. In one its lowest site was 1.6 eV (20%) higher.", "In 15 random cases on flat metals, two more layers with a finer k-mesh and more vacuum changed barriers by a mean of 0.01 eV (2% of their mean size) and at most 0.03 eV, and adsorption energies by a mean of 0.04 eV (1% or less of their mean size) and at most 0.14 eV. In 1 case the larger cell gave no barrier. In one more the two cells' lowest sites were unlike structures, 2.8 eV apart.", "In 11 random cases on flat metals, a wider cell changed barriers by a mean of 0.01 eV (3% of their mean size) and at most 0.07 eV, and adsorption energies by a mean of 0.04 eV (1% of their mean size) and at most 0.11 eV. In one more the two cells' lowest sites were unlike structures, 1.1 eV apart."], "meanings": "An adsorption energy is from the clean slab and the free atom, and is negative where the atom binds. A barrier for hopping is the highest saddle on the lowest route that was found from the adatom's lowest site to a copy of it, less that site's energy. A structure counts as rearranged, and not as a site, if an atom of the slab has left its place, or if the adatom lies over 2 Å below where it would touch the slab from above (by covalent radii).", "doubts": ["Some of these results are doubtful; see the notes after them."], "energies_eV": {"barrier for hopping, in the easiest direction": {"r²SCAN+rVV10": 0.299, "PBEsol": 0.31, "RPBE": 0.244}, "adsorption energy": {"r²SCAN+rVV10": -3.432, "PBEsol": -3.356, "RPBE": -2.568}}, "agreement_between_methods": ["The barrier for hopping spans 0.066 eV among these 3 methods, or 23% of their mean size.", "The adsorption energy spans 0.864 eV among these 3 methods, or 28% of their mean size.", "They agree on the sign of each energy that more than one of them gives."], "rates_per_second": {"about": "At 25, 100, 250 and 400 °C, for crossing one copy of that saddle from the site that its barrier counts from, by transition-state theory with no tunnelling or recrossing. Every method takes r²SCAN+rVV10's prefactors, which treat the adatom alone, on a held slab, as a quantum harmonic oscillator. The prefactors haven't been checked against measurements, and an error of 0.1 eV in a barrier changes a rate 49-fold at 25 °C and 5.6-fold at 400 °C.", "hopping, in the easiest direction": {"prefactor": "9.4e11, 9.4e11, 9.4e11, 9.4e11 (from vibrations of 0.9, 2.5 and 3.8 THz at the site, and 2.3 and 3.9 THz across the saddle)", "r²SCAN+rVV10": "8.3e6, 8.6e7, 1.2e9, 5.4e9", "PBEsol": "5.4e6, 6.1e7, 9.7e8, 4.5e9", "RPBE": "7.1e7, 4.8e8, 4.2e9, 1.4e10", "fastest_over_slowest": "13, 7.8, 4.3, 3.1"}}, "routes_in_r²SCAN+rVV10": {"barrier for hopping, in the easiest direction": "Routes of this height span the whole plane. On the corrected potential one of them has 1 move, of 2.9 Å, and advances by (-2.9, 0.0) Å."}, "sites_and_saddles_in_r²SCAN+rVV10": {"lowest site": {"place": "a long bridge (the lattice's own site)", "nearest_neighbours_A": "2 Ta at 2.75, 2 Ta at 3.12", "height_over_the_clean_slab's_outermost_atom_A": 2.1, "most_displaced_atom_of_the_slab": "Ta, by 0.10 Å", "adatom's_Bader_charge_e": -0.45, "adatom's_Hirshfeld_moment_muB": 0.0, "change_in_the_work_function_eV": -0.27, "atoms_around_the_adatom_A": "Ag 0.00 0.00 0.00; Ta 1.03 1.47 -2.09; Ta -1.04 -1.46 -2.09; Ta 1.91 -1.35 -2.06; Ta -1.91 1.35 -2.06; Ta 0.00 0.00 -4.22"}, "saddle of the hop": {"energy_over_the_lowest_site_eV": 0.299, "place": "a short bridge", "nearest_neighbours_A": "2 Ta at 2.71", "height_over_the_clean_slab's_outermost_atom_A": 2.21, "most_displaced_atom_of_the_slab": "Ta, by 0.08 Å", "adatom's_Bader_charge_e": -0.41, "adatom's_Hirshfeld_moment_muB": 0.0, "change_in_the_work_function_eV": -0.29, "adatom's_rough_share_of_the_motion_along_the_path": 0.97, "atoms_around_the_adatom_A": "Ag 0.00 0.00 0.00; Ta -1.54 0.00 -2.23; Ta 1.55 0.00 -2.23; Ta 0.48 2.74 -2.14; Ta -0.48 -2.74 -2.14; Ta -2.45 2.77 -2.19; Ta 2.45 -2.78 -2.19"}}, "clean_surface": {"work_function_eV": {"r²SCAN+rVV10": 4.86, "PBEsol": 4.77, "RPBE": 4.53}, "top_layer's_d_band_centre_from_the_Fermi_level_eV": {"r²SCAN+rVV10": {"Ta": 1.22}}}, "free_atom": {"moment_muB": {"r²SCAN+rVV10": 1.0, "PBEsol": 1.0, "RPBE": 1.0}}, "notes_on_the_results": {"doubts": ["For the lowest site and saddle of the hop, the program warned in r²SCAN+rVV10 that it couldn't rule out a lower magnetic state."]}, "run_times": ["r²SCAN+rVV10 relaxation of a bulk metal in the DFT code (1 atoms): 12 s on 8 vCPUs (AMD EPYC).", "r²SCAN+rVV10 relaxation of a clean slab (64 atoms): 2,975 s on 16 vCPUs (AMD EPYC).", "search for sites and paths on the learned potential PET-MAD-S v1.6.0 (65 atoms): 212 s on 8 vCPUs (AMD EPYC).", "r²SCAN+rVV10 single points that steer the search in the DFT code, 3 runs (65 atoms): 10 to 23 s each on one H100.", "search for sites and paths on the learned potential PET-OMAD-S v1.0.0, corrected to the DFT points so far, 3 runs (65 atoms): 63 to 187 s each on 8 vCPUs (Intel Xeon).", "r²SCAN+rVV10 points that settle a minimum, and its search for lower states, in the DFT code (65 atoms): 212 s on one H100.", "r²SCAN+rVV10 points that settle a saddle, and its search for lower states, in the DFT code (65 atoms): 231 s on one H100.", "r²SCAN+rVV10 single point of a clean slab, with the search for lower states, in the DFT code (64 atoms): 5,454 s on 16 vCPUs (Intel Xeon).", "r²SCAN+rVV10 states of a free atom in the DFT code (1 atoms): 28 s on 8 vCPUs (AMD EPYC).", "r²SCAN+rVV10 single points for the adatom's vibrations in the DFT code, 2 runs (65 atoms): 28 to 29 s each on one H100.", "PBEsol relaxation of a bulk metal in the DFT code (1 atoms): 8 s on 8 vCPUs (AMD EPYC).", "PBEsol relaxation of a clean slab, 2 runs (64 atoms): 25 to 682 s each on 16 vCPUs (AMD EPYC, Intel Xeon).", "PBEsol single point of a clean slab, with the search for lower states, in the DFT code (64 atoms): 554 s on 16 vCPUs (AMD EPYC).", "PBEsol states of a free atom in the DFT code (1 atoms): 9 s on 8 vCPUs (AMD EPYC).", "PBEsol points that settle a minimum, and its search for lower states, in the DFT code (65 atoms): 35 s on one H100.", "PBEsol points that settle a saddle, and its search for lower states, in the DFT code (65 atoms): 39 s on one H100.", "RPBE relaxation of a bulk metal in the DFT code (1 atoms): 9 s on 8 vCPUs (AMD EPYC).", "RPBE relaxation of a clean slab, 2 runs (64 atoms): 85 to 643 s each on 16 vCPUs (AMD EPYC, Intel Xeon).", "RPBE single point of a clean slab, with the search for lower states, in the DFT code (64 atoms): 611 s on 16 vCPUs (AMD EPYC).", "RPBE states of a free atom in the DFT code (1 atoms): 10 s on 8 vCPUs (AMD EPYC).", "RPBE points that settle a minimum, and its search for lower states, in the DFT code (65 atoms): 46 s on one H100.", "RPBE points that settle a saddle, and its search for lower states, in the DFT code (65 atoms): 49 s on one H100."]}